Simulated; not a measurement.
{"title": "Ge in place of In, by its depth in H-covered InP(001)-2×2", "sort": "surface segregation", "process": "epitaxy on InP from the vapour, or its doping, pretreatment or contamination", "equation": "Ge (deep) + In (shallow) → Ge (shallow) + In (deep)", "surface": "H-covered InP(001)-2×2: rows of P dimers. One atom of each dimer bears H.", "series": [{"series": "surface segregation, as the dopant changes (its sublattice: cation sites; crystal: InP; face: (001)-2×2; cover: H)", "what_changes": "the dopant", "here": "Ge"}, {"series": "surface segregation, as the crystal changes (dopant: Ge; its sublattice: cation sites; face: (001)-2×2; cover: H)", "what_changes": "the crystal", "here": "InP"}], "method": {"slab": "The slab has 15 atomic layers, and was built at the bulk's r²SCAN+rVV10 lattice constants. Its lowest two layers are held, as is the underside's ending of H on three dangling bonds in four. The top's reconstruction and cover were chosen, and weren't tested against others. The dopant was relaxed from the lattice's sites, and from those with four neighbours in the lattice also with one bond stretched. No other form, such as an interstitial, was searched for. For this record DFT relaxed all but the 28 held atoms of the slab's 136 (In₅₅GeP₆₄H₁₆), in a periodic cell of 11.77 by 11.77 Å at 90° (1.39 nm²) that is 35 Å high.", "dft": "Plane-wave PAW DFT in our DFT code, with a cutoff of 510 eV (around which the plane waves fade out), a 2×2 mesh of k-points shifted from Γ by 0.5 and 0.5 of a step, Gaussian smearing of 0.02 eV and a dipole correction. Structures were converged on r²SCAN+rVV10's own forces, to 0.03 eV/Å unless a doubt says otherwise, by our optimiser, in which a learned potential only chooses the next point. Each energy is then a single point with a search for lower electronic states, magnetic ones included. The values in HSE06-D3(BJ), rev-vdW-DF2 and RPBE are such single points on r²SCAN+rVV10's structures, and not those methods' own minima or saddles. RPBE has no dispersion term, so can put a state that dispersion binds, as it does a large adsorbed molecule, far too high.", "search": "Each slab was relaxed by DFT from the built lattice, with no search for rebuilt forms, so a lower form may exist."}, "known_errors": ["This sort of step missed our check against measurements. Against 6 measured segregation enthalpies on Si(001) and Ge(001), r²SCAN+rVV10 was off by 0.29 eV on average (53% of their mean size), and too low in 4. On the same structures the error was 0.30 eV (53%) in HSE06-D3(BJ), 0.26 eV (47%) in rev-vdW-DF2, 0.28 eV (51%) in RPBE. Of 9 differences over 0.3 eV between those cases, r²SCAN+rVV10 had the right sign in 8, and was off by 0.39 eV (72%) on average. The references are all one laboratory's, from growth that may not have reached equilibrium, and no compound was checked.", "On our structures, mostly of non-metals, VASP's single points repeated 133 of r²SCAN+rVV10's barriers to 0.008 eV on average (1% of their mean size), and 159 reaction energies to 0.012 eV (1%). A finer k-mesh moved such values by under 0.01 eV on average (under 1%), and by 0.17 eV at most.", "Segregation energies can depend more on the k-mesh than that average, where the dopant gives a carrier. A dopant can also give its carrier to the surface's own states, and its energy then needn't have levelled off by the deep reference's layer.", "Energies are electronic ones, extrapolated to no smearing, with no zero-point, thermal or entropy terms and no spin–orbit coupling. They hold for this slab and coverage, and the slab's size wasn't varied for this case."], "values": [{"quantity": "segregation energy to the second atomic layer", "definition": "The neutral slab's energy with the Ge atom there, less that with it in the tenth atomic layer, so it's negative where the shallower site is favoured. There is one Ge atom to 139 Å² of the face, so neither state is the dilute bulk's. Where a layer has several such sites, the lowest counts.", "eV": {"r²SCAN+rVV10": -0.4, "HSE06-D3(BJ)": -0.44, "rev-vdW-DF2": -0.3, "RPBE": -0.32}, "agreement": "The slab's 3 methods with dispersion agree on the sign, and span 0.14 eV, or 35% of r²SCAN+rVV10's value. RPBE, without dispersion, has the same sign as r²SCAN+rVV10."}, {"quantity": "segregation energy to the fourth atomic layer", "definition": "As for the value before, at this site.", "eV": {"r²SCAN+rVV10": -0.24, "HSE06-D3(BJ)": -0.22, "rev-vdW-DF2": -0.29, "RPBE": -0.27}, "agreement": "The slab's 3 methods with dispersion agree on the sign, and span 0.07 eV, or 29% of r²SCAN+rVV10's value. RPBE, without dispersion, has the same sign as r²SCAN+rVV10."}, {"quantity": "segregation energy to the sixth atomic layer", "definition": "As for the value before, at this site.", "eV": {"r²SCAN+rVV10": -0.06, "HSE06-D3(BJ)": -0.05, "rev-vdW-DF2": -0.06, "RPBE": -0.06}, "agreement": "The slab's 3 methods with dispersion agree on the sign, and span 0.01 eV. RPBE, without dispersion, has the same sign as r²SCAN+rVV10."}, {"quantity": "segregation energy to the eighth atomic layer", "definition": "As for the value before, at this site.", "eV": {"r²SCAN+rVV10": -0.02, "HSE06-D3(BJ)": -0.02, "rev-vdW-DF2": -0.02, "RPBE": -0.01}, "agreement": "The slab's 3 methods with dispersion agree on the sign, and span 0.00 eV."}], "notes": ["In HSE06-D3(BJ) the total moment of the state “Ge in the fourth atomic layer” doesn't fit the number of electrons, since levels are partly filled over the k-points. A state with a gap may lie lower in that method.", "RPBE's values are less sure, since the program warned of the state “Ge in the second atomic layer” (changed spin)."], "states": {"about": "All of these are r²SCAN+rVV10's, unless a key names another method. An atom's number is its place in the cell, and a bonded neighbour is any atom within about 1.3 times the sum of the covalent radii, which at a saddle can be a mere contact. Bader's charges are left out where their basins were doubtful, and on a slab with covalent bonds between like atoms, where their signs can mislead. Löwdin's are on another scale, and are too positive by the electrons that their orbitals miss, as their mean shows. Atoms' moments are Hirshfeld's. A slab's gap and edges are those of the whole thin slab at its k-points, surface states and underside included, so they aren't the material's own. Those points omit Γ, so they can overstate even the slab's gap, and serve only to compare states. The dipole is the whole cell's, and is positive where its positive end is on top.", "each": [{"state": "Ge in the second atomic layer", "formula": "In₅₅GeP₆₄H₁₆", "forms_relaxed_by_dft": 2, "bonded_neighbours_Å": {"Ge12": "P19 2.35, P1 2.43, P4 2.48, P18 2.70"}, "loewdin_charges_e": {"Ge12": 0.17, "mean of all atoms": 0.03}, "moments_muB": {"cell": 1.0, "P18": 0.21, "Ge12": 0.2}, "gap_eV": {"r²SCAN+rVV10": 0.35, "HSE06-D3(BJ)": 0.6}, "band_edges_from_the_vacuum_eV": {"r²SCAN+rVV10": {"highest_filled": -4.23, "lowest_empty": -3.88}, "HSE06-D3(BJ)": {"highest_filled": -4.3, "lowest_empty": -3.7}}, "dipole_e_Å": -0.18, "positions_Å": "P1 3.85 2.33 27.46; P4 6.50 5.25 27.15; Ge12 5.63 3.21 26.06; P18 7.37 1.54 24.85; P19 4.49 4.44 24.41"}, {"state": "Ge in the fourth atomic layer", "formula": "In₅₅GeP₆₄H₁₆", "forms_relaxed_by_dft": 4, "bonded_neighbours_Å": {"Ge30": "P19 2.33, P22 2.33, P36 2.36, P37 2.37"}, "loewdin_charges_e": {"Ge30": 0.35, "mean of all atoms": 0.03}, "gap_eV": {"r²SCAN+rVV10": 0.0, "HSE06-D3(BJ)": 0.0}, "dipole_e_Å": -0.19, "positions_Å": "P19 4.56 4.56 24.24; P22 7.31 7.30 24.24; Ge30 5.94 5.93 22.95; P36 7.36 4.50 21.71; P37 4.50 7.36 21.73"}, {"state": "Ge in the sixth atomic layer", "formula": "In₅₅GeP₆₄H₁₆", "forms_relaxed_by_dft": 2, "bonded_neighbours_Å": {"Ge44": "P50 2.41, P36 2.42, P33 2.43, P51 2.47"}, "loewdin_charges_e": {"Ge44": 0.26, "mean of all atoms": 0.03}, "moments_muB": {"cell": 1.0, "P51": 0.12, "Ge44": 0.12}, "gap_eV": {"r²SCAN+rVV10": 0.15, "HSE06-D3(BJ)": 0.31}, "band_edges_from_the_vacuum_eV": {"r²SCAN+rVV10": {"highest_filled": -3.9, "lowest_empty": -3.75}, "HSE06-D3(BJ)": {"highest_filled": -3.85, "lowest_empty": -3.55}}, "dipole_e_Å": -0.23, "positions_Å": "P33 4.64 1.48 21.57; P36 7.44 4.27 21.54; Ge44 5.97 2.94 20.16; P50 7.34 1.58 18.72; P51 4.52 4.41 18.79"}, {"state": "Ge in the eighth atomic layer", "formula": "In₅₅GeP₆₄H₁₆", "forms_relaxed_by_dft": 4, "bonded_neighbours_Å": {"Ge60": "P52 2.43, P50 2.43, P68 2.44, P66 2.44"}, "loewdin_charges_e": {"Ge60": 0.25, "mean of all atoms": 0.03}, "moments_muB": {"cell": 1.0, "Ge60": 0.13}, "gap_eV": {"r²SCAN+rVV10": 0.15, "HSE06-D3(BJ)": 0.3}, "band_edges_from_the_vacuum_eV": {"r²SCAN+rVV10": {"highest_filled": -3.77, "lowest_empty": -3.61}, "HSE06-D3(BJ)": {"highest_filled": -3.72, "lowest_empty": -3.42}}, "dipole_e_Å": -0.23, "positions_Å": "P50 7.46 1.58 18.56; P52 10.28 4.40 18.56; Ge60 8.87 2.99 17.17; P66 10.31 1.56 15.81; P68 7.44 4.42 15.81"}, {"state": "Ge in the tenth atomic layer", "formula": "In₅₅GeP₆₄H₁₆", "forms_relaxed_by_dft": 2, "bonded_neighbours_Å": {"Ge76": "P83 2.43, P68 2.44, P65 2.44, P82 2.47"}, "loewdin_charges_e": {"Ge76": 0.24, "mean of all atoms": 0.03}, "moments_muB": {"cell": 1.0, "Ge76": 0.13, "P82": 0.11}, "gap_eV": {"r²SCAN+rVV10": 0.19, "HSE06-D3(BJ)": 0.35}, "band_edges_from_the_vacuum_eV": {"r²SCAN+rVV10": {"highest_filled": -3.87, "lowest_empty": -3.68}, "HSE06-D3(BJ)": {"highest_filled": -3.83, "lowest_empty": -3.48}}, "dipole_e_Å": -0.23, "positions_Å": "P65 4.48 1.62 15.68; P68 7.31 4.44 15.68; Ge76 5.93 2.99 14.27; P82 7.34 1.56 12.84; P83 4.53 4.42 12.89"}]}, "run_times": ["r²SCAN+rVV10 relaxation in our DFT code, with the learned potential PET-MAD choosing the steps, 14 runs (136 atoms): 275 to 1,720 s each on 32 vCPUs (AMD EPYC, Intel Xeon).", "r²SCAN+rVV10 single point in our DFT code, with a search for lower electronic states, 14 runs (136 atoms): 207 to 1,306 s each on 32 vCPUs (AMD EPYC, AMD EPYC 9755, Intel Xeon).", "rev-vdW-DF2 single point in our DFT code, with a search for lower electronic states, 5 runs (136 atoms): 215 to 1,459 s each on 32 vCPUs (AMD EPYC, Intel Xeon).", "RPBE single point in our DFT code, with a search for lower electronic states, 5 runs (136 atoms): 146 to 1,107 s each on 32 vCPUs (AMD EPYC, Intel Xeon).", "HSE06-D3(BJ) single point in our DFT code, with a search for lower electronic states, 5 runs (136 atoms): 34 to 60 s each on one H100."]}